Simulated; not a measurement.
{"formula": "MoMnGe", "space_group": "I4/mmm", "property": "Bader charges", "method": {"name": "r²SCAN, with Bader's analysis of the density", "program": "our DFT code", "known_error": "In our tests on over 100 crystals, our DFT code's and VASP's mean charges of an element differed by 0.01 e in the median, and by about 0.3 e at most, in perchlorates, where our DFT code's match a calculation with all the electrons."}, "notes": ["A Bader charge is not an oxidation state: in a salt it's usually smaller, and in an alloy it also counts how the atoms share the space.", "Our own script averages the atoms' charges, and gives any maximum of the density on a bond between two like atoms of a non-metal or metalloid to those atoms.", "Electrons between the atoms, as in an electride, count as an atom's unless the density has a maximum there.", "The remaining notes are on the crystal's structure and ground state.", "r²SCAN can give a metal moments that are too large, or that the real one lacks, and can choose the wrong order.", "r²SCAN's large moments on Mn made several metals' volumes over 5% too large in our tests."], "values": {"mean_charges_e": {"Mo": 0.41, "Mn": 0.34, "Ge": -0.74}, "mean_basin_volumes_Å3": {"Mo": 16.1, "Mn": 11.2, "Ge": 16.6}}, "structure": {"cell": {"a": 3.664, "c": 13.093}, "sites": [["Mo", "4e", 0, 0, 0.1622], ["Mn", "4c", 0, 0.5, 0], ["Ge", "4e", 0, 0, 0.3608]], "relaxed_in": "r²SCAN", "starting_structure": "a calculated one from the Alexandria database"}, "ground_state": {"method": "r²SCAN", "program": "our DFT code", "energy_above_hull_meV_per_atom": 112, "magnetic_order": "antiferromagnetic"}, "run_times": {"this_property": ["Our DFT code, r²SCAN single point with Bader charges (12 atoms, 484 k-points, spin-polarised): 15 s on 16 vCPUs (AMD EPYC)."]}}